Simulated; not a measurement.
{"formula": "Ni2In", "space_group": "P6_3/mmc", "property": "surface energy and work function", "of": {"face": "(1 1 -2 0)", "termination": "Ni2In, with Ni2In at 2.13 Å beneath it as cut"}, "method": {"name": "r²SCAN on a slab", "program": "dft", "known_error": "In our r²SCAN tests, work functions were 0.2 eV too low on average and up to 0.7 (37 faces of 16 crystals), and five elements' mean surface energies within 21% of measurement; compounds' are untested."}, "notes": ["The slab has no spin, so any moment that Ni would take up at the face is left out.", "The surface stress is rough: in our test on one face of a metal, it went from 0.8 to 1.9 N/m with the mesh and the thickness.", "The cut breaks 31.3 Ni–In (2.46 to 2.78 Å) and 20.9 Ni–Ni (2.78 Å) bonds per nm², for the two new faces together.", "The slab is bare and stoichiometric. A learned potential (PET-OMat) chose its cut and starting positions, from which r²SCAN relaxed it, with its middle held. A reconstruction may have been missed, and no other thickness was tried.", "The remaining notes are on the crystal's structure and ground state.", "A real form can lie above another if it is made at high pressure or temperature. DFT can also misrank two forms, as r²SCAN puts rutile above anatase, and hcp Co above bcc."], "caution": "Some of these results are doubtful; see the notes after them.", "values": {"surface_energy_J_per_m2": 1.37, "work_function_eV": 4.58, "tensile_surface_stress_averaged_over_directions_N_per_m": 4.7, "outer_atoms_move_out_from_slab_middle_A": {"Ni": -0.16, "In": 0.37}}, "structure": {"cell": {"a": 4.263, "c": 5.187}, "sites": [["Ni", "2a", 0, 0, 0], ["Ni", "2c", "1/3", "2/3", 0.25], ["In", "2d", "1/3", "2/3", 0.75]], "relaxed_in": "r²SCAN", "starting_structure": "a measured one from the Crystallography Open Database", "slab": {"atoms": 30, "thickness_A": 10.7, "surface_cell": {"a": 5.19, "b": 7.38, "gamma": 90.0}}}, "ground_state": {"method": "r²SCAN", "program": "dft", "energy_above_hull_meV_per_atom": 138, "magnetic_order": "none"}, "notes_on_the_results": {"notes": ["Relaxed in a learned potential, the crystal itself gains a little by distorting, which may have lowered this surface energy by up to 0.09 J/m².", "The remaining notes are on the crystal's structure and ground state.", "Another structure of this formula, one from OQMD in space group Cm, lies 65 meV per atom below the crystal."]}, "run_times": {"this_property": ["The learned potential PET-OMat, screening and relaxations of candidate slabs, 3 runs (at most 112 atoms): from 83 s (1 face) to 5.1 min (13 faces) on 16 vCPUs, summing to 8.0 min.", "r²SCAN relaxation in a fixed cell, 3 runs (cell with vacuum): from 2.1 min (30 atoms, 35 k-points, 5 steps) to 9.8 min (48 atoms, 35 k-points, 4 steps) on 16 vCPUs (AMD EPYC), summing to 16 min.", "r²SCAN single point, 5 runs: from 29 s (12 atoms, 1,386 k-points) to 5.2 min (48 atoms, 77 k-points, cell with vacuum) on 16 vCPUs (AMD EPYC), summing to 8.7 min.", "r²SCAN single point (6 atoms, 2,728 k-points): 75 s on 4 vCPUs (AMD EPYC).", "Together these used 8.7 vCPU-hours.", "These runs were for 3 cuts of its faces together."]}}